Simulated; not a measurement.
{"formula": "RbLiS", "space_group": "P4/nmm", "property": "infrared spectrum", "method": {"name": "r²SCAN, from the harmonic vibrations at Γ and the Born charges", "program": "dft", "known_error": "In our tests of r²SCAN on 200 measured infrared and Raman lines of 41 crystals, half of the frequencies were within 1.6% and nine in ten within 7%, soft ones worst, but no intensity was compared with a measurement."}, "notes": ["By symmetry, the optical modes are 2A1g + B1g + 3Eg, seen in Raman spectra alone; and 2A2u + 2Eu, seen in infrared spectra alone.", "Only a few kinds of bond are examined in naming a mode's motion, so it may also stretch others.", "The lines are at their harmonic, transverse frequencies. Stability away from Γ wasn't calculated. Intensities are areas, averaged over directions and for a mole of the formula as it's written. A relative one has the largest as 100, and is null where symmetry forbids the line. Brackets give the direction of the field that is absorbed. Only the main shares of the kinetic energy are given.", "The remaining notes are on the crystal's structure and ground state.", "The gap in r²SCAN is typically 20 to 30% too narrow, by our tests."], "caution": "The crystal's structure or ground state is in some doubt; see the notes after the results.", "values": {"infrared_active_lines": 4, "strongest_line_cm-1": 279, "its_intensity_km_per_mol": 528, "total_intensity_km_per_mol": 811, "highest_polar_longitudinal_frequency_cm-1": 424, "lines": [{"frequency_cm-1": 74, "symmetry": "Eg", "relative_intensity": null, "raman_active": true, "kinetic_energy": "Rb 96%"}, {"frequency_cm-1": 89, "symmetry": "A1g", "relative_intensity": null, "raman_active": true, "kinetic_energy": "Rb 98%"}, {"frequency_cm-1": 124, "symmetry": "A2u (∥ c)", "relative_intensity": 16, "raman_active": false, "kinetic_energy": "S 66%, Rb 30%"}, {"frequency_cm-1": 128, "symmetry": "Eu (⊥ c)", "relative_intensity": 17, "raman_active": false, "kinetic_energy": "S 57%, Rb 31%"}, {"frequency_cm-1": 187, "symmetry": "Eg", "relative_intensity": null, "raman_active": true, "kinetic_energy": "S 96%"}, {"frequency_cm-1": 203, "symmetry": "A1g", "relative_intensity": null, "raman_active": true, "kinetic_energy": "S 98%"}, {"frequency_cm-1": 279, "symmetry": "Eu (⊥ c)", "relative_intensity": 100, "raman_active": false, "kinetic_energy": "Li 83%, S 17%", "motion": "stretches Li–S"}, {"frequency_cm-1": 310, "symmetry": "B1g", "relative_intensity": null, "raman_active": true, "kinetic_energy": "Li 100%", "motion": "stretches Li–S"}, {"frequency_cm-1": 324, "symmetry": "Eg", "relative_intensity": null, "raman_active": true, "kinetic_energy": "Li 99%", "motion": "stretches Li–S"}, {"frequency_cm-1": 393, "symmetry": "A2u (∥ c)", "relative_intensity": 20, "raman_active": false, "kinetic_energy": "Li 91%", "motion": "stretches Li–S"}]}, "structure": {"origin_choice": 2, "cell": {"a": 4.41, "c": 7.266}, "sites": [["Rb", "2c", 0.25, 0.25, 0.3407], ["Li", "2a", 0.75, 0.25, 0], ["S", "2c", 0.25, 0.25, 0.8247]], "relaxed_in": "r²SCAN", "starting_structure": "a measured one from the Crystallography Open Database"}, "ground_state": {"method": "r²SCAN", "program": "dft", "energy_above_hull_meV_per_atom": 0, "magnetic_order": "none"}, "notes_on_the_results": {"notes": ["The Born charges, as means over directions and each element's atoms, are 1.12 for Rb, 0.93 for Li and −2.06 for S.", "The remaining notes are on the crystal's structure and ground state.", "Learned potentials relaxed some other structures of this formula and put them higher, and DFT didn't calculate them, so one may still be lower."]}, "run_times": {"this_property": ["r²SCAN DFPT Γ-point phonons, permittivity and Born charges with their ground state (6 atoms, 64 k-points, further k-points of its own for the field's response): 15 s on 4 vCPUs (AMD EPYC)."]}}